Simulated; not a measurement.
{"material": "amorphous SiO₂/largely crystalline HfO₂ with an oxide layer of 75% Ag and 25% Sr", "family": "dipole layers between amorphous silica and largely crystalline hafnia", "design": {"dopant": "Ag", "codopant": "Sr", "share": 25}, "added_cations_1e14_per_cm2": {"Ag": 5.44, "Sr": 1.81}, "method": "Learned potentials made this structure. NEP89 quenched the two films, and PET-MAD relaxed them, and then, with every mass set to 25 u, melted the middle of the stack at 5000 K, held it at 3200 K for 4.5 ps, cooled it to 1400 K in 9 ps and then to 100 K, and relaxed it. r²SCAN at 500 eV (PAW, Γ point, dipole correction) then relaxed it for up to 12 steps, towards 0.12 eV/Å. Atoms tagged 0 stayed where the potentials put them, and those tagged 2 moved as one body. The undoped stacks' and crystalline oxides' values were calculated beforehand in the DFT code, with the same PAW files. A threshold shift is the vacuum step of a blank, which is the same stack with a layer of HfO₂, less this stack's.", "check_against_measurements": "This method missed its check: for six elements, differences between mean shifts were 0.32 V off, where 0.25 was allowed and predicting no change gives 0.44. That supports a large change's direction, and not its size. The other quantities are unchecked. No measured shift was compared for Ag. Measured with Sr alone, in other stacks: the most negative of five caps of unknown dose (Kirsch et al., Applied Physics Letters, 2008), whose shifts were 0.25 to 0.6 V in size (Sivasubramani et al., VLSI Symposium 2007).", "limits": "There is no silicon channel, gate metal or fixed charge, and the layer was put at the interface by hand. The potentials have no explicit long-range electrostatics. PET-MAD's energies favour large dipoles more than r²SCAN's do, so it probably exaggerates differences between layers. The slab's free faces can set its gap. The melt's height is fixed by an assumed volume for each oxide, which the added thickness mostly repeats.", "note": "This is one small glass. Its step scatters from glass to glass by 0.6 to 1.2 V, depending on the layer, so only the mean of many is a prediction. A state's shares are as the DFT code divides it among the atoms, and another division would give other shares.", "zero_of_the_shifts": "The blank only adds HfO₂ to HfO₂, which should shift nothing, yet its vacuum step lies 0.26 ± 0.05 V from that of the stack with no layer, for an unknown cause. So the zero of these shifts is unsure by about that much, and those from the blank were mostly more negative than the measured ones.", "threshold_shift_of_all_cells_V": {"mean": -1.051, "standard_error": 0.075, "cells": 123, "mean_from_the_stack_with_no_layer": -0.787}, "r2SCAN": {"vacuum_step_hafnia_less_silica_eV": -1.367, "slab_gap_eV": 1.615, "highest_filled_state_shares": {"Si": 0.07, "O": 0.93, "Hf": 0.0, "Sr": 0.0, "Ag": 0.0}, "lowest_empty_state_shares": {"Si": 0.01, "O": 0.39, "Hf": 0.06, "Sr": 0.02, "Ag": 0.52}, "threshold_shift_V": -0.177, "largest_force_left_eV_per_angstrom": 0.059, "dopants": {"Ag": {"effective_coordination_number": 2.61, "oxygen_bond_angstrom": 2.269, "share_of_its_oxygens_on_Si": 0.25, "share_of_its_oxygens_on_Hf": 0.75}, "Sr": {"effective_coordination_number": 5.01, "oxygen_bond_angstrom": 2.497, "share_of_its_oxygens_on_Si": 0.55, "share_of_its_oxygens_on_Hf": 0.55}}, "Si_O_Si_bridges": 44, "oxygens_on_one_Si": 8, "O_O_bonds": 0}, "structure_from_the_learned_potentials": {"cell_angstrom": [10.5, 10.5, 29.0], "elements": "Si O Si Si Si O O O O Si O O Si O O O O O Si O O Si O O Si Si O Si O Si O O O O Si O O Si O Si O O O Si Si O Si Si Si O Si O O O Si O O O O O O O O Si O O O O O Si O O Hf O Hf O O O O O O Hf O O O Hf Hf O Hf O O Hf Hf Hf O O Hf O Hf O O Hf Hf Hf O Hf O O O Hf O O Hf Hf Hf O O O O O O Hf O O Hf O O O O O O O O O O Hf O O Hf Hf O O O O O Sr Sr Ag Ag Ag O Ag O Ag O Ag O", "tags": "0000100111000100000111001101100111011011100001101100001110011011110010002212121222122121222221112111211221222211221221211221112222211111121111111111111111111", "positions_angstrom": [[8.664, 9.329, 6.455], [10.185, 8.838, 6.394], [7.684, 6.596, 6.308], [7.259, 2.282, 8.734], [8.865, 8.698, 11.403], [2.057, 10.131, 6.376], [5.978, 1.662, 7.94], [2.624, 5.394, 11.33], [5.198, 5.326, 10.664], [2.838, 2.414, 9.241], [9.453, 3.037, 5.461], [3.985, 9.291, 7.851], [4.941, 5.082, 6.481], [10.297, 0.41, 9.22], [10.035, 4.465, 7.71], [1.264, 8.725, 8.44], [8.048, 9.364, 7.975], [1.68, 3.224, 8.507], [7.469, 8.053, 8.774], [3.527, 0.265, 12.378], [3.602, 7.326, 9.809], [2.189, 0.797, 11.62], [6.226, 5.941, 5.965], [8.746, 0.332, 5.844], [5.316, 4.358, 9.368], [3.956, 6.296, 11.052], [8.416, 2.32, 7.618], [7.598, 1.068, 11.503], [6.007, 0.923, 11.792], [5.539, 1.998, 6.394], [4.389, 0.881, 6.124], [0.456, 6.268, 12.472], [10.351, 8.628, 10.784], [7.741, 1.379, 9.954], [3.386, 0.126, 7.165], [2.404, 2.119, 10.765], [0.41, 4.87, 10.174], [2.026, 5.938, 6.328], [8.373, 10.168, 11.882], [4.99, 10.181, 11.959], [6.805, 3.744, 9.294], [6.88, 1.986, 5.471], [7.811, 8.13, 5.706], [4.512, 8.522, 9.152], [0.859, 4.606, 8.624], [8.061, 2.304, 12.427], [0.947, 2.487, 13.662], [1.22, 8.806, 6.818], [1.095, 4.993, 11.632], [4.222, 3.194, 9.445], [9.922, 4.499, 6.081], [8.8, 5.603, 5.686], [1.813, 5.718, 7.929], [5.887, 7.891, 8.634], [9.698, 6.529, 13.508], [0.896, 3.749, 12.626], [5.531, 9.407, 13.308], [4.932, 5.23, 8.084], [3.539, 5.602, 5.863], [1.867, 10.0, 10.699], [1.08, 1.151, 12.739], [0.9, 5.006, 5.565], [4.864, 9.451, 10.497], [0.602, 9.672, 9.627], [7.816, 8.074, 10.342], [8.736, 7.642, 12.69], [4.967, 3.49, 6.17], [1.839, 7.519, 6.075], [8.897, 5.169, 13.777], [8.409, 1.913, 6.047], [7.998, 6.759, 7.922], [3.024, 1.074, 8.409], [6.265, 5.209, 22.013], [7.377, 3.459, 21.723], [9.502, 1.181, 16.325], [10.098, 10.457, 21.525], [6.42, 4.201, 14.592], [7.708, 1.71, 23.537], [4.224, 7.112, 12.397], [4.899, 1.706, 23.489], [10.097, 3.452, 21.521], [3.601, 10.456, 23.112], [3.964, 6.885, 18.663], [2.129, 10.456, 21.72], [7.378, 10.461, 21.723], [0.909, 8.65, 15.948], [1.013, 1.706, 22.002], [8.132, 6.791, 18.624], [1.015, 8.706, 22.005], [2.457, 8.707, 23.534], [2.456, 1.709, 23.528], [8.853, 3.456, 23.11], [1.015, 5.205, 22.003], [0.238, 3.478, 19.158], [2.673, 7.463, 16.125], [6.075, 3.48, 17.557], [6.266, 8.71, 22.011], [6.776, 9.676, 17.331], [9.966, 7.11, 19.391], [0.481, 5.343, 19.9], [4.849, 10.459, 21.529], [2.491, 6.161, 17.579], [6.039, 6.905, 18.973], [8.852, 10.459, 23.112], [7.71, 5.208, 23.539], [2.375, 2.856, 16.697], [10.151, 1.707, 23.481], [4.899, 5.208, 23.488], [2.127, 6.956, 21.721], [6.263, 1.71, 22.012], [1.143, 9.979, 17.553], [2.143, 2.606, 14.732], [3.602, 6.956, 23.113], [3.599, 3.456, 23.112], [0.159, 10.371, 19.234], [10.096, 6.955, 21.521], [4.899, 8.706, 23.484], [8.861, 3.714, 18.685], [2.456, 5.206, 23.534], [9.617, 9.799, 15.827], [3.521, 4.67, 16.346], [8.855, 6.957, 23.113], [7.709, 8.713, 23.538], [0.903, 1.686, 19.871], [7.398, 10.23, 19.106], [1.81, 9.382, 14.476], [4.848, 6.957, 21.528], [10.151, 5.205, 23.478], [4.848, 3.457, 21.529], [2.128, 3.458, 21.716], [10.151, 8.702, 23.481], [7.797, 1.871, 15.538], [9.038, 9.078, 19.335], [9.011, 0.852, 18.289], [6.251, 5.154, 19.88], [8.137, 3.303, 14.083], [0.451, 2.377, 17.185], [7.377, 6.96, 21.728], [7.046, 3.432, 19.231], [5.508, 4.738, 16.218], [10.178, 7.246, 14.864], [6.082, 6.483, 16.92], [1.832, 4.243, 18.099], [0.954, 8.623, 19.915], [0.582, 7.036, 17.677], [8.102, 7.853, 16.344], [2.028, 8.266, 12.47], [6.564, 0.306, 14.634], [4.148, 8.692, 14.938], [4.975, 0.21, 17.118], [3.477, 1.562, 17.603], [3.903, 0.95, 19.702], [10.055, 2.426, 14.523], [3.042, 9.001, 18.583], [6.601, 1.557, 19.808], [6.408, 7.19, 12.725], [6.251, 8.708, 19.863]]}, "structure_after_r2SCAN": {"cell_angstrom": [10.5, 10.5, 29.0], "elements": "Si O Si Si Si O O O O Si O O Si O O O O O Si O O Si O O Si Si O Si O Si O O O O Si O O Si O Si O O O Si Si O Si Si Si O Si O O O Si O O O O O O O O Si O O O O O Si O O Hf O Hf O O O O O O Hf O O O Hf Hf O Hf O O Hf Hf Hf O O Hf O Hf O O Hf Hf Hf O Hf O O O Hf O O Hf Hf Hf O O O O O O Hf O O Hf O O O O O O O O O O Hf O O Hf Hf O O O O O Sr Sr Ag Ag Ag O Ag O Ag O Ag O", "tags": "0000100111000100000111001101100111011011100001101100001110011011110010002212121222122121222221112111211221222211221221211221112222211111121111111111111111111", "positions_angstrom": [[8.664, 9.329, 6.455], [10.185, 8.838, 6.394], [7.684, 6.596, 6.308], [7.259, 2.282, 8.734], [8.877, 8.704, 11.387], [2.057, 10.131, 6.376], [5.978, 1.662, 7.94], [2.644, 5.341, 11.265], [5.225, 5.328, 10.656], [2.847, 2.418, 9.234], [9.453, 3.037, 5.461], [3.985, 9.291, 7.851], [4.941, 5.082, 6.481], [10.331, 0.433, 9.245], [10.035, 4.465, 7.71], [1.264, 8.725, 8.44], [8.048, 9.364, 7.975], [1.68, 3.224, 8.507], [7.469, 8.053, 8.774], [3.562, 0.27, 12.353], [3.608, 7.33, 9.823], [2.219, 0.772, 11.585], [6.226, 5.941, 5.965], [8.746, 0.332, 5.844], [5.327, 4.356, 9.363], [3.964, 6.272, 11.041], [8.416, 2.32, 7.618], [7.62, 1.058, 11.458], [6.034, 0.938, 11.787], [5.539, 1.998, 6.394], [4.389, 0.881, 6.124], [0.49, 6.259, 12.41], [10.364, 8.638, 10.774], [7.732, 1.313, 9.9], [3.386, 0.126, 7.165], [2.436, 2.109, 10.756], [0.382, 4.895, 10.144], [2.026, 5.938, 6.328], [8.38, 10.165, 11.881], [5.02, 10.187, 11.929], [6.819, 3.738, 9.308], [6.88, 1.986, 5.471], [7.811, 8.13, 5.706], [4.512, 8.522, 9.152], [0.859, 4.606, 8.624], [8.119, 2.326, 12.312], [0.946, 2.461, 13.545], [1.22, 8.806, 6.818], [1.109, 4.981, 11.576], [4.234, 3.193, 9.435], [9.922, 4.499, 6.081], [8.8, 5.603, 5.686], [1.813, 5.718, 7.929], [5.887, 7.891, 8.634], [9.744, 6.532, 13.441], [0.873, 3.725, 12.527], [5.59, 9.36, 13.221], [4.932, 5.23, 8.084], [3.539, 5.602, 5.863], [1.917, 9.974, 10.663], [1.059, 1.106, 12.655], [0.9, 5.006, 5.565], [4.884, 9.468, 10.47], [0.62, 9.681, 9.624], [7.823, 8.073, 10.337], [8.755, 7.639, 12.662], [4.967, 3.49, 6.17], [1.839, 7.519, 6.075], [8.933, 5.196, 13.766], [8.409, 1.913, 6.047], [7.998, 6.759, 7.922], [3.024, 1.074, 8.409], [6.283, 5.177, 21.768], [7.394, 3.427, 21.477], [9.507, 1.201, 16.154], [10.116, 10.424, 21.28], [6.401, 4.217, 14.331], [7.725, 1.678, 23.291], [4.213, 7.058, 12.404], [4.916, 1.674, 23.243], [10.115, 3.42, 21.275], [3.618, 10.424, 22.866], [4.018, 6.807, 18.417], [2.146, 10.423, 21.474], [7.396, 10.429, 21.478], [0.981, 8.674, 15.828], [1.031, 1.674, 21.756], [8.162, 6.781, 18.346], [1.033, 8.674, 21.759], [2.474, 8.675, 23.289], [2.474, 1.677, 23.282], [8.871, 3.424, 22.864], [1.033, 5.173, 21.758], [0.232, 3.443, 18.934], [2.699, 7.395, 15.895], [6.096, 3.533, 17.274], [6.284, 8.678, 21.766], [6.825, 9.69, 17.1], [9.988, 7.086, 19.159], [0.475, 5.314, 19.66], [4.867, 10.427, 21.283], [2.509, 6.12, 17.367], [6.094, 6.877, 18.713], [8.87, 10.426, 22.866], [7.727, 5.175, 23.293], [2.407, 2.841, 16.521], [10.168, 1.675, 23.236], [4.917, 5.176, 23.242], [2.145, 6.924, 21.475], [6.28, 1.677, 21.767], [1.252, 9.966, 17.413], [2.172, 2.584, 14.566], [3.619, 6.923, 22.867], [3.616, 3.424, 22.866], [0.181, 10.349, 19.037], [10.114, 6.923, 21.276], [4.917, 8.674, 23.239], [8.854, 3.685, 18.438], [2.474, 5.174, 23.288], [9.675, 9.825, 15.678], [3.518, 4.646, 16.13], [8.873, 6.925, 22.867], [7.727, 8.681, 23.293], [0.932, 1.663, 19.646], [7.424, 10.211, 18.89], [1.907, 9.434, 14.386], [4.866, 6.925, 21.283], [10.169, 5.172, 23.232], [4.866, 3.424, 21.284], [2.146, 3.426, 21.471], [10.169, 8.67, 23.235], [7.79, 1.92, 15.415], [9.062, 9.05, 19.114], [9.043, 0.844, 18.117], [6.302, 5.137, 19.638], [8.144, 3.321, 13.961], [0.485, 2.341, 17.004], [7.395, 6.928, 21.483], [7.033, 3.411, 18.963], [5.489, 4.784, 15.946], [10.269, 7.283, 14.749], [6.11, 6.507, 16.646], [1.838, 4.218, 17.902], [0.968, 8.581, 19.689], [0.626, 7.033, 17.473], [8.129, 7.869, 16.088], [2.042, 8.245, 12.422], [6.55, 0.321, 14.559], [4.201, 8.665, 14.839], [4.986, 0.181, 16.952], [3.54, 1.577, 17.416], [3.899, 0.917, 19.491], [10.06, 2.427, 14.404], [3.118, 8.927, 18.476], [6.604, 1.536, 19.555], [6.414, 7.102, 12.705], [6.272, 8.676, 19.609]]}, "run_times": ["melt and quench of 2 cells with the learned potential PET-MAD, 64 runs (157 atoms): 2,708 to 5,599 s each on 4 vCPUs (AMD EPYC, Intel Xeon).", "r²SCAN relaxation, 125 runs (157 atoms): 108 to 845 s each on 16 vCPUs (AMD EPYC, Intel Xeon).", "HSE06 single point, 4 runs (157 atoms): 424 to 968 s each on 16 vCPUs (AMD EPYC, Intel Xeon)."]}